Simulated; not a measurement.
{"material": "amorphous Ge₃₀Si₂₃Sb₉S₃₈", "family": "infrared chalcogenide glasses", "design": {"base": "S", "second": "Ge", "second_percent": 30, "third": "Sb", "third_percent": 9, "fourth": "Si", "fourth_percent": 23}, "nominal_atomic_percent": {"Ge": 30.0, "S": 38.0, "Sb": 9.0, "Si": 23.0}, "method": "One cell of this glass, which learned potentials quenched from the melt and DFT then relaxed. One cell's values scatter about the glass's. The melts were cooled under a load, which was chosen to bring six trial glasses near their measured densities. So fast a quench leaves more disorder than a real glass has, and the composition may really crystallise or unmix. VASP then calculated the cells in r²SCAN+rVV10 at one k-point, without spin. A cell counts as relaxed if no force is over 0.15 eV/Å. A learned potential proposes how the ions follow a strain or a field, and directions in which it slides are pinned. That can leave one cell's modulus a fifth too high. The moduli are Voigt's averages, an upper bound. Neighbours are counted within 0.4 Å of the sum of their covalent radii but not across four-membered rings, and their means are over the atoms. The mean bond length averages each kind of bond's median. The formation energy is from the elements' crystals and molecules, whose runs had their own cutoff and k-meshes, with no correction. The electrons' responses are plain r²SCAN's. The spectrum is of independent electrons on a finer mesh, with the empty bands raised by HSE06's shift. Tauc's line is fitted where α is 100,000 to 400,000 per cm. The index is at 1550 nm, from that spectrum alone. The index leaves out the defects' absorption, below the Tauc gap or under 0.25 eV in r²SCAN. A nearly gapless cell's index can be a fifth from the others'.", "check_against_measurements": {"summary": "Against measurements on chalcogenide films and glasses, this method's mean error, and its root-mean-square error in a change, were: density 3% low and 4% (32 cases, and 1 with no value); Young's modulus 14% low and 20% (32 cases); index 7% high and 11% (18 cases); dielectric constant κ 4% high and 24% (8 cases, and 2 with no value); Tauc gap 22% low and 29% (27 cases). Over amorphous materials of all sorts, they were 1% high and 2% for 50 bond lengths, and 1% high and 13% for 53 coordination numbers. Between like materials the Tauc gap did no better than predicting no change. There were too few cases to judge dielectric constant κ. No formation energy or thermal conductivity was compared.", "properties": {"density": {"bar": "met", "least_change_taken_as_resolved": "10%"}, "Young's modulus": {"bar": "missed, with an error in a change of 20%, against a bar of 13% and 44% for predicting no change", "least_change_taken_as_resolved": "22%"}, "refractive index": {"bar": "missed, with an error in a change of 11%, against a bar of 3.5% and 22% for predicting no change", "least_change_taken_as_resolved": "13%"}, "mean bond length": {"bar": "missed, with an error in a change of 2.7% among films, against a bar of 2% and 22% for predicting no change", "least_change_taken_as_resolved": "4%"}, "mean coordination number": {"bar": "missed, with an error in a change of 13% (15% among films), against a bar of 10% and 69% for predicting no change", "least_change_taken_as_resolved": "17%"}}, "failed": {"Tauc gap, between like materials": "an error in a change of 29%, against a bar of 9% and 24% for predicting no change"}}, "atoms_in_the_cell": {"Ge": 30, "S": 38, "Sb": 8, "Si": 23}, "density_g_per_cm3": 3.393, "youngs_modulus_gpa": 40.887, "mean_coordination": 3.172, "mean_bond_length_angstrom": 2.359, "formation_energy_ev_per_atom": -0.229, "refractive_index": 3.289, "tauc_gap_ev": 1.146, "bulk_modulus_gpa": 24.972, "shear_modulus_gpa": 16.66, "hse06_gap_between_levels_at_gamma_ev": 0.513, "failures": ["It gave no response to a field. Its ε∞ was very uneven or far too large, as a level in the gap can make it, and is left out."], "structure_from_the_learned_potential": {"cubic_cell_side_angstrom": 13.524, "positions_angstrom": {"Ge": [[5.441, 8.878, 3.49], [4.821, 10.969, 11.958], [4.255, 8.871, 7.242], [4.874, 1.736, 3.735], [7.174, 9.083, 9.786], [3.396, 6.24, 2.408], [8.121, 6.561, 0.069], [9.597, 8.175, 12.421], [11.657, 2.768, 5.465], [0.898, 5.48, 7.273], [9.147, 6.555, 2.371], [11.592, 7.305, 2.181], [13.062, 5.536, 3.127], [8.837, 4.979, 7.256], [5.952, 7.752, 13.25], [7.181, 10.961, 6.709], [2.201, 6.407, 11.065], [8.458, 5.51, 9.761], [4.733, 6.622, 11.396], [2.552, 2.678, 3.249], [4.291, 8.343, 1.385], [3.469, 9.275, 4.947], [5.606, 5.082, 2.828], [6.347, 6.764, 9.546], [13.4, 8.631, 11.97], [5.302, 6.667, 7.35], [8.235, 1.973, 1.073], [2.781, 6.914, 4.67], [11.615, 8.769, 0.192], [7.028, 6.935, 3.676]], "S": [[1.502, 2.298, 5.303], [9.086, 12.167, 10.669], [11.786, 3.45, 9.181], [7.552, 0.604, 12.82], [8.835, 0.727, 2.921], [3.149, 9.436, 10.792], [0.969, 9.302, 2.499], [9.314, 4.396, 3.16], [5.535, 3.835, 4.747], [1.206, 1.114, 2.278], [2.166, 0.757, 8.663], [6.406, 12.138, 1.65], [1.372, 10.99, 8.068], [1.248, 12.322, 11.364], [3.619, 1.453, 11.801], [4.454, 3.369, 9.253], [12.961, 8.472, 5.567], [5.87, 12.082, 5.213], [9.835, 11.87, 0.529], [13.29, 12.159, 0.953], [8.603, 10.796, 3.583], [1.661, 4.206, 11.185], [11.475, 0.198, 8.601], [9.506, 2.551, 6.607], [8.615, 1.937, 9.783], [10.87, 5.826, 6.726], [12.101, 0.587, 5.03], [5.649, 0.205, 9.206], [3.106, 11.89, 1.724], [1.288, 7.155, 12.983], [1.161, 12.138, 4.518], [11.565, 10.848, 3.509], [4.936, 4.623, 12.441], [10.613, 4.524, 12.839], [11.039, 1.134, 12.271], [8.638, 12.677, 7.087], [11.855, 2.351, 1.771], [10.97, 10.404, 8.648]], "Sb": [[0.501, 7.411, 9.249], [10.53, 7.138, 10.117], [3.563, 4.886, 6.286], [8.845, 8.785, 6.198], [5.734, 2.845, 1.35], [8.211, 4.324, 12.182], [7.25, 9.853, 12.319], [1.519, 4.574, 1.566]], "Si": [[3.628, 3.493, 11.24], [5.687, 10.341, 8.44], [12.594, 8.998, 3.551], [1.576, 10.338, 12.158], [4.607, 11.939, 9.741], [9.93, 12.242, 8.692], [9.142, 0.625, 11.439], [0.578, 0.675, 4.262], [0.46, 6.591, 5.151], [8.499, 12.336, 2.132], [10.444, 2.617, 0.213], [6.476, 10.995, 3.484], [2.349, 9.168, 8.679], [11.568, 10.917, 1.354], [1.152, 11.448, 2.477], [3.293, 10.327, 0.282], [11.369, 3.827, 3.273], [3.958, 1.358, 9.671], [7.339, 6.629, 6.048], [2.289, 12.31, 9.477], [12.321, 4.3, 7.268], [10.353, 2.006, 8.561], [9.348, 8.945, 8.731]]}}, "structure_relaxed_by_dft": {"cubic_cell_side_angstrom": 13.491, "positions_angstrom": {"Ge": [[5.343, 8.91, 3.497], [4.781, 10.94, 11.952], [4.228, 8.83, 7.192], [4.914, 1.789, 3.924], [7.179, 9.032, 9.758], [3.37, 6.23, 2.421], [8.162, 6.614, 13.485], [9.609, 8.277, 12.292], [11.602, 2.787, 5.422], [0.913, 5.486, 7.294], [9.136, 6.55, 2.312], [11.553, 7.296, 2.166], [13.026, 5.533, 3.11], [8.861, 4.994, 7.176], [5.961, 7.762, 13.195], [7.154, 10.919, 6.648], [2.203, 6.307, 11.104], [8.456, 5.464, 9.708], [4.763, 6.546, 11.374], [2.562, 2.716, 3.389], [4.266, 8.31, 1.355], [3.352, 9.354, 4.953], [5.585, 5.07, 2.791], [6.356, 6.717, 9.518], [13.413, 8.601, 12.078], [5.312, 6.654, 7.32], [8.229, 1.984, 1.049], [2.768, 6.95, 4.673], [11.598, 8.787, 0.224], [7.004, 6.987, 3.568]], "S": [[1.49, 2.237, 5.419], [8.964, 12.175, 10.563], [11.779, 3.42, 9.125], [7.487, 0.656, 12.749], [8.858, 0.711, 2.89], [3.128, 9.366, 10.774], [0.908, 9.293, 2.492], [9.264, 4.392, 3.132], [5.62, 3.932, 4.795], [1.233, 1.137, 2.368], [2.158, 0.72, 8.629], [6.354, 12.21, 1.607], [1.357, 10.902, 8.05], [1.203, 12.268, 11.305], [3.708, 1.36, 11.755], [4.435, 3.35, 9.23], [12.928, 8.472, 5.566], [5.874, 12.096, 5.177], [9.787, 11.82, 0.467], [13.215, 12.213, 1.03], [8.521, 10.701, 3.452], [1.721, 4.101, 11.297], [11.439, 0.202, 8.568], [9.453, 2.574, 6.559], [8.55, 1.972, 9.698], [10.909, 5.846, 6.694], [12.039, 0.601, 5.047], [5.632, 0.155, 9.104], [3.062, 11.87, 1.742], [1.29, 7.071, 13.033], [1.077, 12.076, 4.564], [11.467, 10.843, 3.529], [5.034, 4.55, 12.449], [10.641, 4.538, 12.81], [10.963, 1.137, 12.195], [8.724, 12.555, 6.952], [11.839, 2.334, 1.751], [10.987, 10.349, 8.723]], "Sb": [[0.461, 7.328, 9.304], [10.568, 7.053, 10.062], [3.573, 4.908, 6.279], [8.833, 8.769, 6.165], [5.676, 2.734, 1.459], [8.216, 4.338, 12.15], [7.23, 9.894, 12.257], [1.522, 4.544, 1.607]], "Si": [[3.708, 3.419, 11.259], [5.685, 10.282, 8.404], [12.517, 9.003, 3.558], [1.596, 10.311, 12.102], [4.603, 11.876, 9.707], [9.926, 12.186, 8.646], [9.061, 0.66, 11.354], [0.561, 0.672, 4.319], [0.459, 6.589, 5.143], [8.461, 12.315, 2.071], [10.438, 2.629, 0.188], [6.413, 11.009, 3.413], [2.33, 9.083, 8.687], [11.512, 10.936, 1.378], [1.104, 11.435, 2.514], [3.244, 10.303, 0.312], [11.321, 3.825, 3.226], [3.961, 1.329, 9.619], [7.313, 6.595, 5.963], [2.277, 12.236, 9.44], [12.316, 4.279, 7.226], [10.307, 2.002, 8.516], [9.369, 8.886, 8.704]]}}, "run_times": ["melt and quench on a learned NEP in LAMMPS, and an anneal on PET-MAD-S 1.6, 6 runs (99 to 101 atoms): 1,192 to 1,238 s each on 4 vCPUs (AMD EPYC).", "r²SCAN+rVV10 relaxation in VASP, 6 runs (99 to 101 atoms): 529 to 1,491 s each on 16 vCPUs (AMD EPYC, Intel Xeon).", "r²SCAN response to a field in VASP, 4 runs (99 to 101 atoms): 1,945 to 5,938 s each on 16 vCPUs (AMD EPYC, Intel Xeon).", "r²SCAN+rVV10 force constants in VASP, 4 runs (99 to 101 atoms): 496 to 627 s each on 16 vCPUs (AMD EPYC).", "r²SCAN+rVV10 elastic constants in VASP, 6 runs (99 to 101 atoms): 701 to 1,365 s each on 16 vCPUs (AMD EPYC, Intel Xeon).", "HSE06 levels in VASP, 4 runs (99 to 101 atoms): 128 to 211 s each on 16 vCPUs (AMD EPYC).", "r²SCAN optical spectrum in VASP, 4 runs (99 to 101 atoms): 410 to 617 s each on 16 vCPUs (AMD EPYC, Intel Xeon)."]}